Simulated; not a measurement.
{"formula": "In4Bi5", "space_group": "C2/m", "property": "plasma frequency and Fermi velocity", "method": {"name": "r²SCAN+rVV10", "program": "The DFT code and BoltzTraP2 26.3.1", "known_error": "In our tests on 28 metals, its plasma frequencies missed the measured ones by 13% in the median and were mostly too high, most of all in the magnets Fe and FeSn, at 1.7 and 2.6 times the measured."}, "notes": ["BoltzTraP2 interpolated the bands from 12094 irreducible k-points. The sums over the Fermi surface are at 300 K, without spin–orbit coupling. The plasma frequency is Drude's, unscreened. All electrons are taken to have one mean free path λ, which isn't calculated. Correlations that make electrons heavier are left out."], "caution": "The crystal's structure or ground state is in some doubt; see the notes after the results.", "structure": {"cell": {"a": 14.263, "b": 4.546, "c": 9.384, "beta": 114.4}, "sites": [["In", "4i", 0.0045, 0, 0.6689], ["In", "4i", 0.3417, 0, 0.2289], ["Bi", "2a", 0, 0, 0], ["Bi", "4i", 0.3406, 0, 0.5575], ["Bi", "4i", 0.323, 0, 0.8856]], "relaxed_in": "r²SCAN+rVV10", "starting_structure": "a calculated one from the Alexandria database"}, "values": {"plasma_frequency_eV": 6.66, "rms_fermi_velocity_1e5_m_per_s": 9.59, "resistivity_times_mean_free_path_1e-16_ohm_m2": 11.6, "lowest_plasma_frequency_eV": 5.88, "highest_plasma_frequency_eV": 7.51, "resistivity_times_mean_free_path_along_best_axis_1e-16_ohm_m2": 9.84, "resistivity_times_mean_free_path_along_worst_axis_1e-16_ohm_m2": 13.5}, "ground_state": {"method": "r²SCAN+rVV10", "program": "dft", "energy_above_hull_meV_per_atom": 82, "magnetic_order": "none"}, "notes_on_the_results": {"notes": ["The plasma frequency is 7.51 eV at 7° from the normal to the bc plane, 6.50 along b and 5.88 at 7° from c, with a root mean square of 6.66. On their own k-mesh, these sums have 0.57 states per eV and atom at the Fermi level.", "The resistivity times λ is 9.84 × 10⁻¹⁶ Ω m² at 7° from the normal to the bc plane, 12.1 along b and 13.5 at 7° from c, with a harmonic mean of 11.6.", "The remaining notes are on the crystal's structure and ground state.", "The crystal's relaxation moved far from the starting structure.", "Started from a learned potential's guess instead, DFT relaxes the crystal into another form, with space group C2/m and 30.84 Å³ per atom, which is 23 meV per atom lower, and which the energy above the hull doesn't count."]}, "run_times": {"this_property": ["r²SCAN+rVV10 single point with band energies, 17 runs (9 atoms, 200 k-points): from 12 s (bands at 86 k-points) to 62 s (bands at 2,169 k-points) on 16 vCPUs (AMD EPYC), summing to 11 min.", "BoltzTraP2, band interpolation and Boltzmann transport, 4 runs (9 atoms, 7 bands): from 13 s (221 irreducible k-points) to 20 s (1,527 irreducible k-points) on 4 vCPUs (AMD EPYC), summing to 63 s.", "BoltzTraP2, band interpolation and Boltzmann transport, 2 runs (9 atoms, 7 bands): 49 s (4,338 irreducible k-points) and 6.9 min (12,094 irreducible k-points) on 32 vCPUs.", "Together these used 7.2 vCPU-hours."]}}